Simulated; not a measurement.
{"formula": "ScAl(BO3)2", "space_group": "R-3", "property": "relaxed structure and formation energy", "method": {"name": "r²SCAN", "program": "dft", "known_error": "On oxides and halides in our tests, it missed measured formation enthalpies by 0.07 eV per atom and volumes by 1% on average. Its competing phases and elements may have used any of our builds. Put on one zero, their energies agreed within 0.13 meV per atom in nine of ten, but about one magnetic run in fifty ended in another state."}, "notes": ["A learned potential took the relaxation's first steps, and DFT finished it. No distortion of lower symmetry was looked for, except any that an order of spins or orbitals brings, so the crystal may be unstable against one.", "The hull is built from a list of measured and predicted phases of these elements, in the same method. Most of those were relaxed by a learned potential and then loosely by DFT, which in a few left the potential's cell as it was.", "In our tests the cohesive energies of 22 transition metals missed by 0.4 eV per atom on average, and a compound carries its elements' errors in proportion.", "Our list of phases has no other structure of this formula, so none was compared.", "The gap in r²SCAN is typically 20 to 30% too narrow, by our tests."], "structure": {"cell": {"a": 4.603, "c": 14.594}, "sites": [["Sc", "3a", 0, 0, 0], ["Al", "3b", 0, 0, 0.5], ["B", "6c", 0, 0, 0.2425], ["O", "18f", 0.0226, 0.3097, 0.2443]], "relaxed_in": "r²SCAN", "before_relaxation": {"source": "a calculated one, made by putting other elements into a structure from the Materials Project or the Crystallography Open Database and relaxing it with the learned potential PET-OMat", "space_group": "R-3", "cell": {"a": 4.641, "c": 14.746}, "sites": [["Sc", "3a", 0, 0, 0], ["Al", "3b", 0, 0, 0.5], ["B", "6c", 0, 0, 0.2422], ["O", "18f", 0.0213, 0.3089, 0.2443]]}}, "values": {"formation_energy_eV_per_atom": -3.117, "energy_above_hull_meV_per_atom": 2, "cohesive_energy_eV_per_atom": 6.82, "band_gap_eV": 4.97, "gap_is_direct": false, "least_direct_gap_eV": 5.2, "density_g_per_cm3": 3.53, "volume_Å3_per_atom": 8.92, "magnetic_order": "none", "dimensions_of_bonding": 3, "is_polar": false, "nearest_neighbours_Å": {"B–O": 1.38, "Al–O": 1.92, "Sc–O": 2.14}, "neighbours": {"Sc": "6 O at 2.14 Å [ScO₆ octahedron, angles 87 to 93°]", "Al": "6 O at 1.92 Å [AlO₆ octahedron]", "B": "3 O at 1.38 Å", "O": "1 B at 1.38 Å, 1 Al at 1.92 Å and 1 Sc at 2.14 Å"}, "shortest_distances_of_other_pairs_Å": {"Sc–Al": 3.6}, "lowest_mixture_of_other_formulas": [{"formula": "Sc3B5O12", "space_group": "Pmna", "share_of_atoms": 0.5, "formation_energy_eV_per_atom": -3.104, "structure_is_from": "the Materials Project"}, {"formula": "Al8O5(BO4)(BO3)3", "space_group": "C2/m", "share_of_atoms": 0.375, "formation_energy_eV_per_atom": -3.087}, {"formula": "ScBO3", "space_group": "R-3c", "share_of_atoms": 0.125, "formation_energy_eV_per_atom": -3.273, "structure_is_from": "the Materials Project"}], "energy_above_that_mixture_meV_per_atom": 2}, "notes_on_the_results": {"notes": ["Through its 6 O, Sc shares corners with 6 Al and 6 B. Through its 6 O, Al shares corners with 6 Sc and 6 B. Through its 3 O, B shares corners with 3 Sc and 3 Al.", "The formation energy is relative to hcp Sc (ferromagnetic in r²SCAN, unlike the real metal; the moments lower that metal by about 40 meV per Sc atom), fcc Al, α-rhombohedral B and O₂ molecules.", "No moments survive from a start with parallel spins.", "The band gap is indirect, from Γ to the zone-boundary point k = (0, 0.5, 1). The least direct gap lies at a point near k = (0.51, −0.08, 0.78). Here k is in the reciprocal axes of the conventional cell."]}, "run_times": {"relaxation_and_ground_state": ["The learned potential PET-MAD, first guess at the structure, which DFT may not use (10 atoms): 11 s on 4 vCPUs (Intel Xeon).", "r²SCAN single point, 2 runs (10 atoms): 4 s (100 k-points, spin-polarised) and 9 s (448 k-points) on 4 vCPUs.", "r²SCAN relaxation (10 atoms, 100 k-points, 6 steps): 6 s on 4 vCPUs (AMD EPYC 9R45).", "r²SCAN single point with band energies, 4 runs (10 atoms, 100 k-points): from 3 s (bands at 60 k-points) to 10 s (bands at 138 k-points) on 4 vCPUs, summing to 27 s.", "Together these used 3.8 vCPU-minutes."]}}